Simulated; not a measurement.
{"material": "amorphous Si₉₅H₅ at 2.243 g/cm³", "family": "covalent amorphous films", "design": {"base": "Si", "second": "H", "second_percent": 5, "third": null, "third_percent": 0, "fourth": null, "fourth_percent": 0, "packing": 97}, "nominal_atomic_percent": {"H": 5.0, "Si": 95.0}, "method": "One cell of this glass, which learned potentials quenched from the melt and DFT then relaxed. One cell's values scatter about the glass's. Springs hindered gas molecules from forming while it was hot, and where there is Si they also hinder any O from bonding to C or H. The density is an input. So fast a quench leaves far more dangling bonds than a real film has, and the composition may really crystallise or unmix. VASP then calculated the cells in r²SCAN+rVV10 at one k-point, without spin. A cell counts as relaxed if no force is over 0.15 eV/Å. A learned potential proposes how the ions follow a strain or a field, and directions in which it slides are pinned. That can leave one cell's modulus a fifth too high. The moduli are Voigt's averages, an upper bound. Neighbours are counted within 0.4 Å of the sum of their covalent radii but not across four-membered rings, and their means are over the atoms other than hydrogen. The mean bond length averages each kind of bond's median, and leaves out bonds to hydrogen. The formation energy is from the elements' crystals and molecules, whose runs had their own cutoff and k-meshes, with no correction. The electrons' responses are plain r²SCAN's. The spectrum is of independent electrons on a finer mesh, with the empty bands raised by HSE06's shift. The index is at 633 nm, from ε∞ in a finite field, with that spectrum's dispersion. A defect's absorption can pull a cell's index below √ε∞.", "check_against_measurements": {"summary": "Against measurements on deposited films, at their measured densities, this method's mean error, and its root-mean-square error in a change, were: Young's modulus 15% high and 31% (9 cases, and 4 with no value); index 31% high and 76% (10 cases, and 7 with no value); dielectric constant κ 4% low and 23% (13 cases, and 1 with no value). Over amorphous materials of all sorts, they were 1% high and 2% for 50 bond lengths, and 1% high and 13% for 53 coordination numbers. The index did no better than predicting no change. No formation energy or thermal conductivity was compared.", "properties": {"Young's modulus": {"bar": "missed, with an error in a change of 31%, against a bar of 22% and 143% for predicting no change", "least_change_taken_as_resolved": "37%"}, "dielectric constant κ": {"bar": "missed, with an error in a change of 23%, against a bar of 15% and 40% for predicting no change", "least_change_taken_as_resolved": "27%"}, "mean bond length": {"bar": "missed, with an error in a change of 2.7% among films, against a bar of 2% and 22% for predicting no change", "least_change_taken_as_resolved": "4%"}, "mean coordination number": {"bar": "missed, with an error in a change of 13% (15% among films), against a bar of 10% and 69% for predicting no change", "least_change_taken_as_resolved": "17%"}}, "failed": {"refractive index": "an error in a change of 76%, against a bar of 3.5% and 18% for predicting no change"}}, "atoms_in_the_cell": {"H": 6, "Si": 100}, "density_g_per_cm3": 2.243, "youngs_modulus_gpa": 109.654, "mean_coordination": 3.98, "mean_bond_length_angstrom": 2.361, "formation_energy_ev_per_atom": 0.266, "pressure_gpa": -0.29, "bulk_modulus_gpa": 71.301, "shear_modulus_gpa": 44.084, "failures": [], "structure_from_the_learned_potential": {"cubic_cell_side_angstrom": 12.773, "positions_angstrom": {"H": [[12.3, 7.213, 3.729], [11.519, 5.212, 2.72], [5.462, 12.615, 11.756], [8.124, 10.174, 5.857], [4.154, 7.544, 3.13], [3.14, 8.597, 8.144]], "Si": [[8.963, 10.526, 11.057], [3.144, 11.337, 1.434], [10.404, 2.841, 3.647], [1.701, 11.669, 12.331], [7.915, 11.449, 9.119], [8.162, 2.508, 5.864], [6.411, 2.48, 3.231], [4.323, 4.637, 5.377], [1.298, 4.776, 0.181], [12.258, 11.371, 2.445], [1.268, 1.142, 11.513], [11.776, 8.402, 12.448], [12.603, 5.755, 3.584], [9.652, 6.047, 5.802], [1.03, 1.903, 2.361], [4.063, 8.647, 6.448], [1.557, 12.417, 2.81], [2.111, 7.841, 5.417], [0.281, 10.072, 0.693], [3.419, 2.246, 11.047], [5.339, 12.713, 5.621], [9.242, 0.94, 4.538], [6.301, 6.71, 1.913], [4.997, 0.564, 10.523], [7.346, 12.678, 0.852], [6.023, 5.494, 11.278], [0.106, 1.818, 7.823], [4.425, 9.003, 11.784], [10.224, 8.94, 8.338], [10.444, 12.62, 1.555], [4.058, 11.565, 9.349], [1.876, 8.861, 9.127], [2.817, 3.36, 2.273], [3.358, 1.204, 5.355], [4.237, 2.828, 3.949], [2.766, 5.388, 8.557], [12.011, 3.939, 7.402], [3.416, 3.158, 8.868], [9.385, 5.009, 3.652], [2.413, 1.555, 7.51], [1.74, 12.357, 5.137], [3.476, 3.855, 0.088], [5.523, 11.27, 1.671], [0.241, 2.671, 0.273], [5.194, 3.448, 7.31], [11.315, 7.428, 6.916], [7.469, 3.663, 11.953], [9.744, 3.935, 6.919], [9.347, 9.707, 3.182], [8.523, 12.091, 2.894], [9.777, 2.109, 1.566], [4.677, 5.864, 0.368], [7.331, 7.429, 10.858], [2.333, 5.589, 6.2], [5.458, 8.305, 9.851], [10.794, 3.089, 12.547], [9.966, 5.834, 10.042], [9.422, 5.007, 12.297], [8.018, 8.947, 12.476], [1.127, 6.689, 9.617], [0.038, 9.004, 5.911], [7.68, 6.72, 6.912], [12.529, 0.664, 5.822], [12.616, 2.47, 4.289], [0.374, 4.465, 5.448], [10.597, 12.125, 5.705], [2.656, 7.54, 3.172], [7.367, 4.211, 4.37], [2.458, 11.888, 7.462], [6.931, 0.822, 9.224], [5.99, 9.07, 0.866], [11.849, 11.377, 9.229], [7.382, 2.22, 1.158], [6.435, 1.492, 7.033], [4.922, 6.12, 9.255], [2.78, 10.298, 10.772], [6.636, 5.053, 8.086], [6.364, 11.513, 3.856], [10.268, 1.421, 11.008], [8.775, 6.178, 1.593], [8.618, 7.436, 8.954], [2.26, 9.144, 1.564], [8.666, 4.247, 8.936], [11.343, 10.299, 4.356], [7.438, 9.587, 4.656], [9.347, 12.399, 12.294], [8.328, 2.372, 10.182], [12.307, 0.808, 9.883], [0.863, 6.804, 11.905], [5.932, 10.255, 8.664], [5.883, 6.028, 4.24], [11.025, 9.563, 10.472], [2.971, 7.527, 12.749], [9.732, 8.306, 1.185], [4.556, 10.87, 6.852], [1.79, 5.474, 2.391], [11.929, 5.915, 8.659], [0.676, 10.357, 7.816], [6.152, 7.882, 5.616], [9.919, 11.243, 7.838]]}}, "structure_relaxed_by_dft": {"cubic_cell_side_angstrom": 12.773, "positions_angstrom": {"H": [[12.25, 7.21, 3.666], [11.504, 5.165, 2.682], [5.503, 12.624, 11.864], [8.262, 10.063, 5.833], [4.114, 7.511, 3.113], [3.11, 8.647, 8.347]], "Si": [[8.951, 10.533, 11.058], [3.142, 11.323, 1.482], [10.375, 2.825, 3.658], [1.706, 11.686, 12.367], [7.906, 11.437, 9.114], [8.181, 2.533, 5.982], [6.502, 2.342, 3.27], [4.307, 4.61, 5.361], [1.299, 4.768, 0.193], [12.25, 11.399, 2.445], [1.265, 1.153, 11.536], [11.772, 8.415, 12.437], [12.558, 5.746, 3.564], [9.628, 6.078, 5.793], [1.026, 1.908, 2.374], [4.135, 9.077, 5.519], [1.551, 12.428, 2.826], [2.131, 7.862, 5.445], [0.278, 10.085, 0.704], [3.43, 2.244, 11.074], [5.398, 12.727, 5.643], [9.135, 0.975, 4.554], [6.295, 6.662, 1.901], [5.029, 0.572, 10.623], [7.344, 12.693, 0.861], [6.035, 5.506, 11.272], [0.117, 1.828, 7.807], [4.387, 8.957, 11.773], [10.195, 8.949, 8.332], [10.399, 12.625, 1.573], [4.108, 11.586, 9.419], [1.869, 8.893, 9.16], [2.836, 3.347, 2.297], [3.391, 1.179, 5.358], [4.28, 2.771, 3.937], [2.743, 5.387, 8.6], [12.037, 3.967, 7.427], [3.399, 3.152, 8.896], [9.374, 4.99, 3.668], [2.433, 1.524, 7.524], [1.74, 12.347, 5.142], [3.474, 3.845, 0.099], [5.542, 11.25, 1.704], [0.227, 2.678, 0.295], [5.168, 3.454, 7.333], [11.301, 7.445, 6.906], [7.47, 3.667, 11.931], [9.776, 3.977, 6.935], [9.419, 9.677, 3.149], [8.504, 12.046, 2.923], [9.756, 2.13, 1.558], [4.675, 5.844, 0.357], [7.29, 7.459, 10.835], [2.347, 5.595, 6.233], [5.413, 8.314, 9.815], [10.791, 3.092, 12.535], [9.951, 5.849, 10.034], [9.42, 5.007, 12.282], [8.007, 8.946, 12.472], [1.109, 6.721, 9.634], [0.059, 9.032, 5.92], [7.639, 6.72, 6.905], [12.512, 0.673, 5.816], [12.614, 2.482, 4.3], [0.364, 4.496, 5.452], [10.558, 12.154, 5.693], [2.614, 7.509, 3.177], [7.372, 4.147, 4.402], [2.494, 11.882, 7.511], [6.925, 0.813, 9.274], [5.974, 9.049, 0.86], [11.855, 11.388, 9.228], [7.356, 2.251, 1.128], [6.419, 1.508, 7.094], [4.918, 6.109, 9.257], [2.778, 10.323, 10.814], [6.638, 5.039, 8.089], [6.372, 11.367, 3.929], [10.283, 1.422, 10.988], [8.774, 6.148, 1.588], [8.59, 7.445, 8.948], [2.256, 9.135, 1.577], [8.674, 4.258, 8.935], [11.357, 10.327, 4.364], [7.569, 9.466, 4.628], [9.352, 12.412, 12.286], [8.348, 2.372, 10.163], [12.332, 0.82, 9.874], [0.831, 6.788, 11.925], [5.909, 10.256, 8.637], [5.903, 5.957, 4.225], [11.015, 9.571, 10.458], [2.947, 7.506, 0.0], [9.737, 8.283, 1.161], [4.566, 10.896, 6.833], [1.765, 5.445, 2.404], [11.921, 5.952, 8.675], [0.689, 10.384, 7.825], [6.158, 7.857, 5.516], [9.921, 11.254, 7.828]]}}, "run_times": ["melt and quenches on learned NEPs in LAMMPS, and an anneal on PET-MAD-S 1.6, 6 runs (101 to 106 atoms): 3,611 to 3,766 s each on 4 vCPUs (AMD EPYC).", "r²SCAN+rVV10 relaxation in VASP, 6 runs (101 to 106 atoms): 217 to 661 s each on 16 vCPUs (AMD EPYC, Intel Xeon).", "r²SCAN response to a field in VASP, 3 runs (102 to 106 atoms): 1,251 to 1,571 s each on 16 vCPUs (AMD EPYC).", "r²SCAN+rVV10 force constants in VASP, 3 runs (102 to 106 atoms): 443 to 497 s each on 16 vCPUs (AMD EPYC).", "r²SCAN+rVV10 elastic constants in VASP, 6 runs (101 to 106 atoms): 326 to 1,374 s each on 16 vCPUs (AMD EPYC, Intel Xeon).", "HSE06 levels in VASP, 4 runs (101 to 106 atoms): 70 to 93 s each on 16 vCPUs (AMD EPYC).", "r²SCAN optical spectrum in VASP, 4 runs (101 to 106 atoms): 252 to 447 s each on 16 vCPUs (AMD EPYC, Intel Xeon).", "r²SCAN response to a field in VASP, with no result: 52 s on 16 vCPUs (Intel Xeon)."]}